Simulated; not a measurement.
{"what": "Modifying a surface, as before an etch: added Cl, on bare cubic TaN(100)", "coverage": "4 Cl atoms in the cell, which is 5.2 per nm², or 1/2 for each (1×1) cell of the unreconstructed face", "series": "The coverage changes, through 1, 2, 4, 6, 8, 12 and 16 in the cell.", "method": "Plane-wave PAW DFT in our DFT code, with a smooth cutoff centred on 570 eV, a shifted 4×4 mesh, a dipole correction, and Gaussian smearing of 0.2 eV, extrapolated to zero. Slabs and gases were relaxed in r²SCAN+rVV10. RPBE and rev-vdW-DF2 are single points on the r²SCAN+rVV10 structures and lattice, and of those only rev-vdW-DF2 has dispersion. The cell keeps the untreated lattice, so a modified layer can be strained. Energies have no zero-point, thermal or spin–orbit terms, and none is a barrier. Each slab's energy had a search for lower electronic states, spin-polarised ones included. Each gas is the lowest of a few shapes, in each functional's own lowest spin, which needn't be the measured ground state.", "starting_surface": "Ta₃₂N₃₂, over 77.0 Å². The slab was cut from the bulk crystal, with 4 atomic layers. The lowest 2 are held at the bulk's places.", "search": "Basin hopping with short anneals, on the learned potentials PET-MAD-XS and PET-MAD-S (1.6), which have no spin, tried 7,006 structures, with the added atoms on the surface, in its bonds and beneath it. The lowest structures with other added elements were also tried here, first on a learned potential. The surface's own atoms could move, but none was added or lost. A structure didn't count if a molecule had come off, if two like added atoms had bonded, if one lay among the held atoms, or if it stood over 6 Å above the starting top. DFT calculated 16 of them and relaxed 6, with PET-MAD-S choosing the optimiser's steps. DFT ranked them without spin, apart from the few that had a search for lower states, and then tried 3 of the others again with spin. The lowest in this cell needn't be the real surface's form, nor one that it can reach.", "known_errors": "This surface's values haven't been checked against measurements. On elemental metals, r²SCAN+rVV10 overbound 14 measured adatoms by a mean 12% of their bonds (0.41 eV), and RPBE erred by 5%. Against nine measured enthalpies of reactions among main-group gases, the bare electronic energies were off by a mean 2% (0.16 eV) in r²SCAN+rVV10, 8% in RPBE, 5% in rev-vdW-DF2 and 2% in HSE06. Against four of tungsten's fluorides, which also lack spin–orbit coupling, r²SCAN+rVV10 overbound by a mean 7% (0.9 eV). Removal energies haven't been checked against measurements, and aren't etch rates. They can jump by several eV between coverages, with how well the hole heals. Of about 1,600 whose remaining atoms another calculation also reached, a fifth were over 10% lower with the rest in its lowest known form. RPBE's removal energies can be far below the others'. In one test each on Si, TiN and HfO₂, relaxing the slabs in RPBE at its own volume raised them by 1, 5 and 19% (up to 0.65 eV), which closed under a fifth of that difference. A second search, twice as hard and from another seed, ended over 0.05 eV a cell above or below the first in 3 of 78 plain overlayers, and in 33 of 76 rebuilt layers. Those 33 differed by a median 3% of the mean reaction energy (0.04 eV), and four by over 10%. On the same structures and one k-point, VASP differed from our DFT code by a mean 0.7% in both 173 reaction energies (0.01 eV) and 100 removal energies (0.03 eV). We relaxed four structures on this face again in r²SCAN+rVV10, on a slab with two more free layers. That lowered their mean reaction energies by 1 to 6% (0.06 to 0.30 eV), and moved their changes of the work function by at most 8%. The thicker slab needn't be converged either.", "doubts": ["Some of these results are doubtful; see the notes after them."], "lowest_structure_in_r²SCAN+rVV10": "The added atoms lie on the surface, and break none of its back bonds.", "reaction_energies_eV (negative is downhill)": [{"reaction": "1/2 Cl₂(g) → Cl(surface)", "mean_from_the_starting_surface": {"r²SCAN+rVV10": -3.01, "RPBE": -2.32, "rev-vdW-DF2": -2.69}, "methods_on_its_sign": "they agree", "mean_from_2_to_4_in_the_cell": {"r²SCAN+rVV10": -2.94, "RPBE": -2.19, "rev-vdW-DF2": -2.61}}, {"reaction": "Cl(g) → Cl(surface)", "mean_from_the_starting_surface": {"r²SCAN+rVV10": -4.32, "RPBE": -3.61, "rev-vdW-DF2": -4.1}, "methods_on_its_sign": "they agree"}, {"reaction": "HCl(g) → Cl(surface) + 1/2 H₂(g)", "mean_from_the_starting_surface": {"r²SCAN+rVV10": -2.05, "RPBE": -1.41, "rev-vdW-DF2": -1.83}, "methods_on_its_sign": "they agree"}], "taking_off_an_atom": {"about": "The energy to take one atom of the surface into the gas, alone or with ligands from within 5 Å. PET-MAD-S ranked up to 12 unlike atoms that have enough within that reach, mostly with only their own and the nearest others, and DFT relaxed what the easiest of those left behind. That had no further search, so each value is an upper bound on its reaction's energy in this cell. A lone atom was taken from a modified site. Bonds and moves are net changes, since a like atom can drop into the hole. Only these products were tried.", "from_this_surface": [{"leaves_as": "TaCl(g)", "its_unpaired_electrons_in_r²SCAN+rVV10": 4, "energy_eV": {"r²SCAN+rVV10": 8.38, "RPBE": 6.79, "rev-vdW-DF2": 8.51}, "methods_on_the_sign": "they agree", "bonds_cut": {"Ta–N": 5}, "its_ligands": "It had 1 of its 1 ligand already.", "atoms_tried": 2, "largest_move_of_the_rest_Å": 0.37, "doubts": ["Some of these results are doubtful; see the notes after them."], "notes_on_the_results": {"doubts": ["It's magnetic in r²SCAN+rVV10 (1.1 μB over all atoms) but hardly or not at all in RPBE, so that may be r²SCAN's known excess of magnetism."]}}], "from_the_starting_surface": [{"leaves_as": "Ta(g)", "its_unpaired_electrons_in_r²SCAN+rVV10": 3, "energy_eV": {"r²SCAN+rVV10": 9.05, "RPBE": 7.91, "rev-vdW-DF2": 9.18}, "methods_on_the_sign": "they agree", "bonds_cut": {"Ta–N": 5}, "atoms_tried": 1, "largest_move_of_the_rest_Å": 0.29}]}, "the_modified_layer": {"about": "All in r²SCAN+rVV10, as means over each group. For the surface's own atoms, two numbers are the values before and after the modification. Bonds are judged by distance. A back bond joins two of the starting surface's atoms, other than H and terminal groups, and counts as broken once it's 25% longer or another atom has gone into it. ICOHP (more negative for a stronger covalent bond, and not a bond energy) and the bond order ICOBI come from our DFT code's own, still provisional projection, and compare only between bonds of the same elements. Bader's charges are left out where their basins are in doubt. Löwdin's depend on the projection, and show only trends.", "added_atoms": [{"atoms": "4 Cl, bonded to 1 Ta", "height_over_those_Å": 2.33, "Bader_charge_e": -0.6, "Löwdin_charge_e": -0.29, "Cl–Ta": {"length_Å": 2.349, "ICOHP_eV": -5.25, "ICOBI": 0.83}}], "lowest_and_highest_added_atom_over_the_starting_top_Å": [2.19, 2.2], "mean_distance_to_the_nearest_like_added_atom_Å": {"Cl": 4.18}, "the_surface's_atoms": [{"atoms": "4 Ta, bonded to 1 Cl of the added atoms", "rise_Å": 0.2, "Bader_charge_e": [1.9, 2.23], "change_of_Löwdin_charge_e": 0.1, "back_bonds_an_atom": {"before": 5.0, "kept": 5.0}, "kept_back_bonds": {"to": "N", "length_Å": [2.189, 2.204], "ICOHP_eV": [-4.08, -3.87], "ICOBI": [0.57, 0.513]}}], "broken_back_bonds_in_the_cell": 0, "the_cell's_net_and_summed_absolute_moments_μB": {"after": [1.78, 1.8], "note": "1.7 of that last sum lies on the held atoms at the slab's back, and not in the modified layer."}}, "levels_eV": {"work_function_before_and_after": {"r²SCAN+rVV10": [3.12, 5.71], "RPBE": [2.94, 5.49], "rev-vdW-DF2": [3.52, 5.82]}, "its_change": {"r²SCAN+rVV10": 2.59, "RPBE": 2.55, "rev-vdW-DF2": 2.3}}, "other_structures": {"others_that_r²SCAN+rVV10_relaxed_to_within_0.01_to_0.2_eV_a_cell": 1, "some_with_other_sites_or_bonds (which needn't be the next lowest)": [{"r²SCAN+rVV10_energy_above_this_one_eV_a_cell": 1.43, "added_atoms": "3 Cl bonded to 2 Ta; 1 Cl bonded to 1 Ta. Broken bonds of the surface's own: 4."}]}, "structure": {"about": "Relaxed in r²SCAN+rVV10, in Cartesian Å, and without its 32 deepest atoms.", "cell": [[8.774, 0.0, 0.0], [0.0, 8.774, 0.0], [0.0, 0.0, 26.0]], "added": ["Cl 4.32 0.14 10.98", "Cl 8.71 4.53 10.98", "Cl 4.53 4.32 10.98", "Cl 0.14 8.71 10.98"], "others": ["N 4.35 6.62 8.73", "N 8.73 2.23 8.73", "N 2.23 4.35 8.73", "N 6.62 8.74 8.73", "Ta 0.10 4.34 8.64", "Ta 4.49 8.72 8.64", "Ta 4.34 4.49 8.64", "Ta 8.73 0.11 8.64", "N 8.77 6.59 8.53", "N 6.59 4.38 8.53", "N 2.20 8.77 8.53", "N 4.38 2.20 8.53", "Ta 2.14 2.17 8.43", "Ta 6.53 6.56 8.43", "Ta 2.17 6.53 8.43", "Ta 6.56 2.14 8.43", "Ta 0.16 2.13 6.49", "Ta 4.55 6.52 6.49", "Ta 2.13 4.55 6.49", "Ta 6.52 0.16 6.49", "N 4.30 8.71 6.43", "N 8.69 4.33 6.43", "N 4.32 4.30 6.43", "N 8.71 8.69 6.43", "Ta 0.18 6.49 6.40", "Ta 4.56 2.11 6.40", "Ta 6.49 4.56 6.40", "Ta 2.11 0.17 6.40", "N 2.38 2.37 6.37", "N 6.77 6.76 6.37", "N 2.37 6.76 6.37", "N 6.76 2.38 6.37"]}, "notes_on_the_results": {"doubts": ["It's magnetic in r²SCAN+rVV10 (1.8 μB over all atoms) but hardly or not at all in RPBE, so that may be r²SCAN's known excess of magnetism."]}, "run_times": ["r²SCAN+rVV10 relaxation of the starting surface in our DFT code, with other functionals' single points (64 atoms): 1,971 s on 16 vCPUs (AMD EPYC).", "r²SCAN+rVV10 relaxations of a gas in our DFT code, with other functionals' single points, 6 runs (1 to 2 atoms): 29 to 3,354 s each on 8 vCPUs (AMD EPYC).", "relaxations with the treatment undone, on the learned potential PET-MAD-S (1.6): 31 s on 32 vCPUs (AMD EPYC 9755).", "r²SCAN+rVV10 relaxations of the surfaces that products leave behind, in our DFT code, with other functionals' single points, 3 runs (63 to 66 atoms): 1,240 to 6,752 s each on 32 vCPUs (AMD EPYC, AMD EPYC 9755, Intel Xeon).", "basin hopping on the learned potentials PET-MAD-XS and PET-MAD-S (1.6), 2 runs (68 atoms): 806 to 812 s each on 16 vCPUs (AMD EPYC).", "r²SCAN+rVV10 relaxations of a coverage's candidates in our DFT code, with other functionals' single points, 2 runs (68 atoms): 4,515 to 5,320 s each on 32 vCPUs (AMD EPYC, Intel Xeon 6975P-C).", "relaxations with a learned potential, and not DFT (68 atoms): 1 s on one shared H100."]}